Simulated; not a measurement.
{"formula": "HfZrRh2Cu2In2", "space_group": "P-4m2", "property": "optical response and colour of a metal", "method": {"name": "r²SCAN", "program": "dft", "known_error": "In our tests on 21 metals, its reflectance near 633 nm missed the measured one by 4 percentage points in the median, but by 19 to 28 in copper, TiN and AuAl₂, and in an earlier test by 38 in VN."}, "notes": ["The spectrum is that of independent particles, without local fields or spin–orbit coupling. The free electrons' damping isn't calculated, but taken as 0.1 eV. The transitions between bands are smeared by 0.1 eV, and their lifetimes, which would smooth peaks and dips, are left out.", "A reflectance is a flat surface's at normal incidence, and the colour is that of its mirror reflection in daylight. They and ε are means over polarisations. The film is free-standing and has that mean ε, and the sunlight is AM1.5G. The sphere is far smaller than the wavelength, and a value for a range is a mean over photon energy. The dip is the lowest clear local minimum from 390 to 750 nm, and its place is only rough.", "r²SCAN puts the filled d bands of Cu too high, so any transitions from them begin too low, in a true metal by some tenths of an eV.", "The lowest plasmon is taken as the first energy at which ε₁ rises through zero with an ε₂ under 2, or under 5 if that zero is sharp. The strongest peak of energy loss can lie far higher. Over 8 eV ε₁ often grazes zero, so the plasmon can be many eV wide, and another zero could have counted. Its energy hasn't been tested against measurement."], "structure": {"cell": {"a": 4.547, "c": 6.439}, "sites": [["Hf", "1a", 0, 0, 0], ["Zr", "1c", 0.5, 0.5, 0.5], ["Rh", "2g", 0, 0.5, 0.2469], ["Cu", "2g", 0, 0.5, 0.7545], ["In", "1b", 0.5, 0.5, 0], ["In", "1d", 0, 0, 0.5]], "relaxed_in": "r²SCAN", "starting_structure": "a calculated one from the Open Quantum Materials Database"}, "values": {"unscreened_plasma_energy_of_free_electrons_eV": 4.14, "polarisation_of_plasmon_and_onset": "none, as they are those of the mean ε", "lowest_plasmon_eV": 13.58, "interband_onset_eV": null, "reflectance_percent": {"450 nm": 53, "550 nm": 42, "633 nm": 36, "650 nm": 37}, "permittivity_at_633_nm": {"ε1": 5.2, "ε2": 9.7}, "dip_in_reflectance": {"wavelength_nm": 620, "reflectance_percent": 35}, "interband_ε2": {"0.5 eV": 35, "0.75 eV": 8.4, "1 eV": 16, "1.25 eV": 41, "1.5 eV": 18, "2 eV": 9.4, "3 eV": 14, "5 eV": 10}, "colour_CIELAB": {"L*": 71, "a*": -5, "b*": -10, "C*": 11}, "sunlight_absorbed_by_an_opaque_piece_percent": 47, "daylight_through_a_10_nm_film_percent": 31, "width_of_hyperbolic_range_eV": 0.0, "absorption_of_a_small_sphere_in_water_um2_per_um3": {"400 to 700 nm": 13, "700 to 1350 nm": 6.3}, "mean_interband_ε2_from_800_to_2500_nm": 23}, "ground_state": {"method": "r²SCAN", "program": "dft", "energy_above_hull_meV_per_atom": 67, "magnetic_order": "none"}, "notes_on_the_results": {"notes": ["The free electrons' plasma energy is 4.14 eV (4.1 across c and 4.2 along c). The mean ε₁ first rises through zero at 0.86 eV, but with an ε₂ of 8.1 that is too damped to count as a plasmon. The lowest zero that is sharp, or has little loss, is the plasmon at 13.58 eV.", "Up to 8 eV, the mean ε₂ of the transitions between bands has local peaks of 47 at 1.2 eV, 23 at 2.6 eV and 16 at 4.4 eV. It is already over 1 at 0.3 eV, the lowest energy that is looked at, so no onset is given. A clear window, in which it stays under 1 just above the plasmon, is looked for only where the plasmon lies under 5 eV.", "Between 0.5 and 5 eV, a small sphere of it in water absorbs with its most prominent peak at 0.84 eV, where its cross-section for each volume is 11 μm² per μm³ and ε is −2.5 + 8.3i. By 5 eV that cross-section has risen further, to 50. The sphere's plasmon needs ε₁ near −3.5 and a small ε₂."]}, "run_times": {"this_property": ["r²SCAN single point with independent-particle optics (8 atoms, 490 k-points, 245-point k-mesh for the optics, 130 bands, k·p interpolation between the k-points): 81 s on 4 vCPUs (AMD EPYC)."]}}